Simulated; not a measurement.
{"material": "amorphous SiO₂/largely crystalline HfO₂ with an oxide layer of 50% Lu and 50% Pm", "family": "dipole layers between amorphous silica and largely crystalline hafnia", "design": {"dopant": "Lu", "codopant": "Pm", "share": 50}, "added_cations_1e14_per_cm2": {"Lu": 3.63, "Pm": 3.63}, "method": "Learned potentials made this structure. NEP89 quenched the two films, and PET-MAD relaxed them, and then, with every mass set to 25 u, melted the middle of the stack at 5000 K, held it at 3200 K for 4.5 ps, cooled it to 1400 K in 9 ps and then to 100 K, and relaxed it. r²SCAN in our DFT code at 500 eV (PAW, Γ point, dipole correction) then relaxed it for up to 12 steps, towards 0.12 eV/Å. Atoms tagged 0 stayed where the potentials put them, and those tagged 2 moved as one body. The undoped stacks' and crystalline oxides' values were calculated beforehand in our DFT code, with the same PAW files. A threshold shift is the vacuum step of a blank, which is the same stack with a layer of HfO₂, less this stack's. The learned potential is poor for open 4f shells, so it melted La in place of Pm, and only the DFT relaxation tells the two apart. There Pm is trivalent, with its 4f electrons held in the core, so their levels are left out of the gap.", "check_against_measurements": "This method missed its check: for six elements, differences between mean shifts were 0.32 V off, where 0.25 was allowed and predicting no change gives 0.44. That supports a large change's direction, and not its size. The other quantities are unchecked. No measured shift was compared for Lu. No measured shift was compared for Pm.", "limits": "There is no silicon channel, gate metal or fixed charge, and the layer was put at the interface by hand. The potentials have no explicit long-range electrostatics. PET-MAD's energies favour large dipoles more than r²SCAN's do, so it probably exaggerates differences between layers. The slab's free faces can set its gap. The melt's height is fixed by an assumed volume for each oxide, which the added thickness mostly repeats.", "note": "This is one small glass. Its step scatters from glass to glass by 0.6 to 1.2 V, depending on the layer, so only the mean of many is a prediction. A state's shares are as our DFT code divides it among the atoms, and another division would give other shares.", "caution": "Some of these results are doubtful; see the notes after them.", "zero_of_the_shifts": "The blank only adds HfO₂ to HfO₂, which should shift nothing, yet its vacuum step lies 0.26 ± 0.05 V from that of the stack with no layer, for an unknown cause. So the zero of these shifts is unsure by about that much, and those from the blank were mostly more negative than the measured ones.", "threshold_shift_of_all_cells_V": {"mean": -0.48, "standard_error": 0.073, "cells": 127, "mean_from_the_stack_with_no_layer": -0.215}, "r2SCAN": {"vacuum_step_hafnia_less_silica_eV": -1.367, "slab_gap_eV": 3.926, "highest_filled_state_shares": {"O": 0.89, "Si": 0.0, "Hf": 0.01, "Pm": 0.03, "Lu": 0.07}, "lowest_empty_state_shares": {"O": 0.39, "Si": 0.0, "Hf": 0.6, "Pm": 0.0, "Lu": 0.0}, "threshold_shift_V": -0.177, "largest_force_left_eV_per_angstrom": 0.257, "dopants": {"Lu": {"effective_coordination_number": 5.35, "oxygen_bond_angstrom": 2.221, "share_of_its_oxygens_on_Si": 0.56, "share_of_its_oxygens_on_Hf": 0.44}, "Pm": {"effective_coordination_number": 5.7, "oxygen_bond_angstrom": 2.378, "share_of_its_oxygens_on_Si": 0.5, "share_of_its_oxygens_on_Hf": 0.55}}, "Si_O_Si_bridges": 41, "oxygens_on_one_Si": 14, "O_O_bonds": 0}, "structure_from_the_learned_potentials": {"cell_angstrom": [10.5, 10.5, 29.0], "elements": "O Si Si Si O O O Si O O O O O O O Si O O Si Si O O Si O O Si O O Si O Si O Si O Si O O O Si O O O O O Si Si O O O Si O O O O Si O O Si O O O O O Si O Si O Si Si Si O O O O O Hf O Hf O O Hf Hf Hf Hf Hf O O O Hf O O O O Hf O Hf O O O O O O O O O O O O O Hf O Hf Hf O Hf Hf O O O O Hf Hf O O O Hf O O Hf O Hf Hf Hf O O O Hf O O O O Hf O O Pm O Lu O Pm O Pm O Lu Pm O Lu O Lu O O O O O O", "tags": "11101010011010101100010010001110100001111110111101101010100001010011101011112111111121212122222122121222122212212221111121112221112222112212212111111111111111111111", "positions_angstrom": [[4.247, 7.632, 12.284], [5.954, 9.508, 10.219], [0.854, 10.474, 11.453], [6.634, 8.382, 7.465], [0.458, 10.113, 16.798], [3.826, 2.789, 8.78], [10.071, 7.418, 11.124], [9.465, 2.589, 8.233], [0.504, 2.255, 7.769], [5.96, 6.288, 10.939], [0.582, 5.367, 9.894], [0.215, 10.23, 7.727], [6.63, 8.746, 11.511], [9.564, 5.928, 6.046], [4.368, 9.108, 10.184], [0.152, 10.073, 6.091], [5.206, 9.203, 13.997], [7.732, 4.37, 11.176], [8.408, 1.641, 5.796], [4.251, 2.934, 7.24], [5.741, 6.997, 7.467], [0.824, 4.245, 14.565], [5.97, 5.375, 7.388], [7.142, 5.053, 6.324], [3.221, 4.628, 10.414], [5.689, 0.572, 6.058], [8.088, 7.968, 6.922], [10.138, 7.206, 8.356], [8.782, 3.176, 11.276], [1.535, 5.284, 12.288], [3.855, 3.118, 10.386], [8.391, 1.663, 7.431], [6.235, 1.729, 11.504], [6.766, 9.087, 8.907], [2.854, 0.858, 6.104], [1.548, 0.157, 5.432], [4.211, 0.313, 5.388], [1.063, 0.637, 9.96], [9.931, 6.563, 9.797], [5.0, 7.004, 16.384], [3.118, 2.164, 11.427], [3.19, 2.822, 17.965], [5.457, 3.02, 10.914], [4.683, 4.481, 6.941], [5.947, 0.116, 14.11], [1.965, 5.587, 10.754], [4.429, 4.209, 14.992], [9.293, 2.562, 9.866], [3.076, 2.492, 6.179], [0.812, 9.143, 15.49], [9.829, 6.104, 13.606], [6.43, 4.784, 8.824], [8.332, 6.268, 9.676], [9.149, 4.119, 7.836], [7.068, 5.426, 10.157], [2.651, 0.53, 7.714], [2.176, 9.457, 11.668], [9.586, 7.378, 6.823], [9.504, 0.503, 5.398], [8.792, 3.213, 5.397], [6.974, 1.133, 5.207], [6.207, 0.589, 10.371], [6.045, 9.573, 6.552], [3.276, 8.342, 11.158], [5.433, 1.809, 7.095], [8.686, 4.574, 6.342], [7.843, 1.981, 11.975], [5.87, 7.408, 12.142], [0.255, 4.818, 13.164], [1.196, 0.878, 8.348], [6.878, 6.95, 13.31], [10.424, 8.464, 5.925], [8.275, 4.22, 15.481], [0.917, 1.075, 12.683], [1.427, 2.698, 20.152], [8.368, 6.593, 18.526], [10.223, 1.375, 21.977], [2.98, 3.919, 19.669], [3.23, 8.129, 18.11], [6.488, 5.467, 18.461], [5.031, 1.464, 18.288], [10.177, 3.864, 19.6], [10.255, 9.158, 19.682], [6.776, 9.489, 19.609], [6.723, 5.154, 23.366], [1.246, 5.194, 19.645], [4.974, 9.106, 23.73], [4.995, 2.975, 19.967], [4.974, 7.738, 22.26], [1.459, 5.315, 16.979], [3.219, 3.904, 21.78], [6.723, 6.622, 21.971], [10.226, 3.903, 21.783], [10.222, 5.153, 23.369], [3.221, 1.374, 21.975], [8.601, 2.905, 16.865], [4.97, 3.857, 23.731], [1.476, 9.103, 23.732], [6.844, 8.052, 18.221], [10.222, 6.622, 21.976], [4.994, 8.106, 20.07], [1.475, 3.856, 23.743], [1.472, 1.046, 23.792], [8.473, 1.049, 23.791], [4.972, 0.221, 19.901], [8.469, 6.301, 23.79], [6.73, 3.902, 21.783], [4.974, 1.047, 23.784], [3.591, 5.63, 18.821], [4.974, 2.488, 22.259], [6.73, 9.151, 21.777], [1.487, 1.237, 17.586], [1.472, 7.738, 22.257], [1.472, 6.299, 23.79], [8.474, 7.74, 22.258], [1.681, 6.726, 18.32], [8.492, 2.648, 20.123], [8.524, 5.203, 20.057], [2.004, 1.884, 15.76], [1.62, 8.02, 20.147], [10.223, 10.4, 23.363], [3.182, 9.496, 19.642], [1.338, 10.454, 19.376], [3.404, 0.242, 17.85], [3.225, 6.623, 21.975], [6.725, 10.403, 23.362], [10.225, 9.152, 21.776], [8.68, 10.162, 18.922], [6.954, 3.885, 19.688], [8.42, 7.998, 20.19], [1.472, 2.49, 22.266], [8.475, 2.492, 22.264], [3.222, 10.399, 23.362], [8.478, 3.857, 23.741], [8.447, 7.06, 16.468], [2.122, 9.734, 14.748], [3.222, 5.152, 23.367], [6.727, 1.374, 21.972], [6.314, 0.005, 17.788], [4.975, 6.3, 23.793], [8.476, 9.106, 23.733], [5.057, 6.905, 18.345], [3.222, 9.151, 21.775], [9.953, 9.242, 14.532], [8.265, 9.624, 16.525], [10.263, 7.526, 18.453], [9.416, 0.835, 13.621], [7.541, 10.321, 14.113], [4.019, 9.142, 15.936], [9.909, 3.587, 12.372], [3.01, 1.385, 13.593], [1.048, 7.643, 16.047], [10.098, 5.805, 15.834], [6.264, 5.447, 15.147], [5.142, 0.803, 15.356], [9.022, 8.017, 12.756], [8.967, 1.366, 15.698], [2.607, 3.933, 15.917], [10.401, 2.47, 17.955], [5.535, 1.138, 12.849], [6.803, 2.741, 17.905], [2.467, 7.119, 10.481], [9.857, 9.923, 11.854], [9.346, 4.754, 17.807]]}, "structure_after_r2SCAN": {"cell_angstrom": [10.5, 10.5, 29.0], "elements": "O Si Si Si O O O Si O O O O O O O Si O O Si Si O O Si O O Si O O Si O Si O Si O Si O O O Si O O O O O Si Si O O O Si O O O O Si O O Si O O O O O Si O Si O Si Si Si O O O O O Hf O Hf O O Hf Hf Hf Hf Hf O O O Hf O O O O Hf O Hf O O O O O O O O O O O O O Hf O Hf Hf O Hf Hf O O O O Hf Hf O O O Hf O O Hf O Hf Hf Hf O O O Hf O O O O Hf O O Pm O Lu O Pm O Pm O Lu Pm O Lu O Lu O O O O O O", "tags": "11101010011010101100010010001110100001111110111101101010100001010011101011112111111121212122222122121222122212212221111121112221112222112212212111111111111111111111", "positions_angstrom": [[4.312, 7.671, 12.329], [6.003, 9.494, 10.265], [0.804, 10.383, 11.383], [6.634, 8.382, 7.465], [0.556, 9.992, 16.642], [3.826, 2.789, 8.78], [10.218, 7.339, 11.097], [9.465, 2.589, 8.233], [0.504, 2.255, 7.769], [5.972, 6.206, 10.955], [0.675, 5.342, 9.799], [0.215, 10.23, 7.727], [6.7, 8.645, 11.488], [9.564, 5.928, 6.046], [4.417, 9.111, 10.207], [0.152, 10.073, 6.091], [4.795, 9.934, 13.715], [7.783, 4.327, 11.154], [8.408, 1.641, 5.796], [4.251, 2.934, 7.24], [5.741, 6.997, 7.467], [0.953, 4.199, 14.425], [5.97, 5.375, 7.388], [7.142, 5.053, 6.324], [3.301, 4.632, 10.385], [5.689, 0.572, 6.058], [8.088, 7.968, 6.922], [10.138, 7.206, 8.356], [8.864, 3.164, 11.242], [1.628, 5.329, 12.213], [3.914, 3.118, 10.373], [8.391, 1.663, 7.431], [6.288, 1.848, 11.575], [6.766, 9.087, 8.907], [2.854, 0.858, 6.104], [1.548, 0.157, 5.432], [4.211, 0.313, 5.388], [1.066, 0.607, 9.942], [9.994, 6.512, 9.772], [5.297, 7.257, 16.11], [3.212, 2.129, 11.394], [3.336, 2.74, 17.667], [5.534, 3.057, 10.824], [4.683, 4.481, 6.941], [5.91, 0.502, 14.189], [2.047, 5.596, 10.678], [4.734, 4.364, 15.153], [9.323, 2.519, 9.843], [3.076, 2.492, 6.179], [0.86, 9.019, 15.334], [9.882, 6.02, 13.497], [6.43, 4.784, 8.824], [8.374, 6.252, 9.725], [9.149, 4.119, 7.836], [7.101, 5.387, 10.151], [2.651, 0.53, 7.714], [2.199, 9.45, 11.655], [9.586, 7.378, 6.823], [9.504, 0.503, 5.398], [8.792, 3.213, 5.397], [6.974, 1.133, 5.207], [6.195, 0.549, 10.628], [6.045, 9.573, 6.552], [3.33, 8.342, 11.169], [5.433, 1.809, 7.095], [8.686, 4.574, 6.342], [7.946, 1.975, 11.954], [5.905, 7.34, 12.121], [0.366, 4.786, 13.051], [1.196, 0.878, 8.348], [6.89, 6.948, 13.325], [10.424, 8.464, 5.925], [8.461, 4.098, 15.267], [0.842, 0.983, 12.601], [1.62, 2.716, 19.87], [8.546, 6.582, 18.323], [10.412, 1.419, 21.68], [3.2, 3.893, 19.365], [3.406, 8.102, 17.811], [6.653, 5.438, 18.083], [5.239, 1.412, 17.743], [10.385, 3.864, 19.337], [10.45, 9.17, 19.364], [6.943, 9.514, 19.331], [6.912, 5.198, 23.068], [1.441, 5.203, 19.422], [5.163, 9.15, 23.433], [5.168, 3.045, 19.68], [5.163, 7.782, 21.962], [1.665, 5.215, 16.794], [3.408, 3.948, 21.482], [6.912, 6.666, 21.674], [10.415, 3.948, 21.485], [10.411, 5.197, 23.071], [3.41, 1.419, 21.677], [8.806, 2.813, 16.66], [5.159, 3.901, 23.433], [1.664, 9.147, 23.434], [7.06, 8.008, 18.025], [10.411, 6.667, 21.678], [5.166, 8.121, 19.776], [1.664, 3.9, 23.445], [1.661, 1.09, 23.495], [8.662, 1.093, 23.494], [5.152, 0.246, 19.5], [8.658, 6.345, 23.492], [6.919, 3.946, 21.485], [5.163, 1.091, 23.487], [3.8, 5.621, 18.544], [5.162, 2.532, 21.961], [6.919, 9.195, 21.479], [1.659, 1.183, 17.286], [1.661, 7.782, 21.96], [1.661, 6.344, 23.492], [8.662, 7.784, 21.96], [1.872, 6.687, 18.08], [8.679, 2.67, 19.82], [8.653, 5.22, 19.82], [2.194, 1.783, 15.44], [1.806, 8.046, 19.849], [10.412, 10.444, 23.065], [3.377, 9.515, 19.341], [1.543, 10.483, 19.116], [3.538, 0.141, 17.494], [3.414, 6.668, 21.678], [6.914, 10.447, 23.064], [10.414, 9.196, 21.478], [8.846, 10.16, 18.606], [7.104, 3.877, 19.379], [8.638, 8.04, 19.923], [1.661, 2.535, 21.969], [8.664, 2.536, 21.967], [3.411, 10.443, 23.064], [8.667, 3.902, 23.444], [8.572, 6.986, 16.227], [2.177, 9.563, 14.585], [3.411, 5.196, 23.069], [6.916, 1.418, 21.674], [6.482, -0.155, 17.44], [5.164, 6.344, 23.495], [8.665, 9.15, 23.435], [5.24, 6.933, 18.054], [3.411, 9.195, 21.477], [9.968, 9.138, 14.405], [8.377, 9.497, 16.352], [10.433, 7.477, 18.207], [9.356, 0.741, 13.507], [7.386, 10.344, 14.176], [4.092, 9.141, 15.748], [10.049, 3.586, 12.235], [2.962, 1.026, 13.368], [1.133, 7.519, 15.852], [10.276, 5.706, 15.702], [6.581, 5.499, 15.177], [5.284, 1.057, 15.589], [9.067, 7.889, 12.684], [9.128, 1.227, 15.56], [2.828, 3.876, 15.684], [10.634, 2.458, 17.681], [5.692, 1.7, 13.071], [7.0, 2.655, 17.646], [2.571, 7.126, 10.438], [9.812, 9.81, 11.732], [9.499, 4.704, 17.59]]}, "notes_on_the_results": {"known_limit": "Where our DFT code holds a lanthanide's 4f shell in the core, it uses pslibrary's PAW files with an added f projector. That projector was set by agreement with VASP, so a repeat in VASP isn't wholly independent. "}, "run_times": ["melt and quench of 2 cells with the learned potential PET-MAD, 64 runs (164 atoms): 2,799 to 5,466 s each on 4 vCPUs (AMD EPYC, Intel Xeon).", "r²SCAN relaxation in our DFT code, 128 runs (164 atoms): 192 to 1,588 s each on 16 vCPUs (AMD EPYC, Intel Xeon).", "HSE06 single point in our DFT code, 4 runs (164 atoms): 889 to 1,066 s each on 16 vCPUs (Intel Xeon)."]}